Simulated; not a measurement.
{"material": "amorphous SiO₂/largely crystalline HfO₂ with an oxide layer of 75% Nb and 25% Lu", "family": "dipole layers between amorphous silica and largely crystalline hafnia", "design": {"dopant": "Lu", "codopant": "Nb", "share": 75}, "added_cations_1e14_per_cm2": {"Lu": 1.81, "Nb": 5.44}, "method": "Learned potentials made this structure. NEP89 quenched the two films, and PET-MAD relaxed them, and then, with every mass set to 25 u, melted the middle of the stack at 5000 K, held it at 3200 K for 4.5 ps, cooled it to 1400 K in 9 ps and then to 100 K, and relaxed it. r²SCAN at 500 eV (PAW, Γ point, dipole correction) then relaxed it for up to 12 steps, towards 0.12 eV/Å. Atoms tagged 0 stayed where the potentials put them, and those tagged 2 moved as one body. The undoped stacks' and crystalline oxides' values were calculated beforehand in the DFT code, with the same PAW files. A threshold shift is the vacuum step of a blank, which is the same stack with a layer of HfO₂, less this stack's.", "check_against_measurements": "This method missed its check: for six elements, differences between mean shifts were 0.32 V off, where 0.25 was allowed and predicting no change gives 0.44. That supports a large change's direction, and not its size. The other quantities are unchecked. No measured shift was compared for Lu. No measured shift was compared for Nb.", "limits": "There is no silicon channel, gate metal or fixed charge, and the layer was put at the interface by hand. The potentials have no explicit long-range electrostatics. PET-MAD's energies favour large dipoles more than r²SCAN's do, so it probably exaggerates differences between layers. The slab's free faces can set its gap. The melt's height is fixed by an assumed volume for each oxide, which the added thickness mostly repeats.", "note": "This is one small glass. Its step scatters from glass to glass by 0.6 to 1.2 V, depending on the layer, so only the mean of many is a prediction. A state's shares are as the DFT code divides it among the atoms, and another division would give other shares.", "zero_of_the_shifts": "The blank only adds HfO₂ to HfO₂, which should shift nothing, yet its vacuum step lies 0.26 ± 0.05 V from that of the stack with no layer, for an unknown cause. So the zero of these shifts is unsure by about that much, and those from the blank were mostly more negative than the measured ones. This layer's mean shift is negative from the blank and positive from the stack with no layer, so the calculation doesn't show which way it moves a threshold.", "threshold_shift_of_all_cells_V": {"mean": -0.07, "standard_error": 0.066, "cells": 128, "mean_from_the_stack_with_no_layer": 0.194}, "r2SCAN": {"vacuum_step_hafnia_less_silica_eV": -1.188, "slab_gap_eV": 3.065, "highest_filled_state_shares": {"O": 0.93, "Si": 0.01, "Hf": 0.01, "Nb": 0.01, "Lu": 0.04}, "lowest_empty_state_shares": {"O": 0.31, "Si": 0.02, "Hf": 0.0, "Nb": 0.66, "Lu": 0.0}, "threshold_shift_V": 0.421, "largest_force_left_eV_per_angstrom": 0.118, "dopants": {"Lu": {"effective_coordination_number": 5.16, "oxygen_bond_angstrom": 2.198, "share_of_its_oxygens_on_Si": 0.0, "share_of_its_oxygens_on_Hf": 0.64}, "Nb": {"effective_coordination_number": 4.48, "oxygen_bond_angstrom": 1.915, "share_of_its_oxygens_on_Si": 0.37, "share_of_its_oxygens_on_Hf": 0.41}}, "Si_O_Si_bridges": 42, "oxygens_on_one_Si": 12, "O_O_bonds": 0}, "structure_from_the_learned_potentials": {"cell_angstrom": [10.5, 10.5, 30.0], "elements": "O Si Si O O Si Si O O Si O O O O O O Si Si O O O O O Si O O O O O Si O O Si Si Si O O O O O Si O Si O O Si O Si O O O O O O Si Si Si O Si O Si O O O O O Si Si Si O O O O O Hf O O O O O Hf O Hf O Hf O O O O Hf O O O O O Hf O Hf Hf O Hf O O Hf Hf O O O O Hf O O Hf O O Hf Hf O Hf Hf O Hf Hf O O O Hf O O O O Hf O Hf O O Hf Hf O O O O O O O O O Nb O Nb O O O O O O Nb O O Lu O O Nb O O O Nb Lu Nb O", "tags": "10001001011011011111001100001111101001110010110010011001110010110010011122221221212122121122222112222121121211221221121211111121211221122211111111111111111111111111111111", "positions_angstrom": [[0.535, 1.686, 13.269], [0.858, 0.258, 6.75], [0.683, 7.931, 6.402], [0.767, 7.976, 8.032], [2.261, 4.47, 15.887], [5.648, 7.048, 6.656], [1.409, 3.101, 6.815], [7.056, 0.062, 12.546], [6.904, 7.275, 5.604], [1.889, 1.951, 12.454], [5.091, 5.084, 16.927], [8.52, 2.298, 8.277], [3.216, 6.803, 15.418], [3.275, 9.362, 17.596], [2.857, 6.079, 8.121], [3.372, 6.748, 12.792], [1.909, 6.621, 12.125], [7.422, 2.66, 17.551], [9.074, 7.166, 11.59], [2.432, 0.467, 12.083], [10.346, 3.455, 6.556], [1.143, 9.414, 5.868], [1.409, 5.369, 13.09], [10.02, 8.455, 11.734], [4.306, 6.373, 6.0], [8.108, 4.556, 7.056], [7.948, 8.412, 7.689], [8.141, 2.042, 5.804], [9.316, 9.38, 12.877], [7.82, 2.719, 9.687], [7.391, 5.191, 11.918], [3.531, 4.16, 9.786], [5.288, 8.214, 10.571], [8.178, 8.204, 6.068], [6.486, 1.371, 11.846], [1.36, 10.481, 8.272], [1.685, 6.778, 5.874], [1.675, 2.788, 11.078], [6.265, 9.178, 9.644], [2.248, 9.205, 10.055], [8.206, 0.493, 6.358], [6.148, 6.028, 7.804], [8.171, 3.848, 12.332], [6.993, 0.261, 7.452], [0.945, 7.919, 12.259], [3.143, 10.385, 10.745], [1.627, 2.932, 8.402], [8.802, 3.104, 6.881], [10.194, 9.164, 10.242], [5.395, 8.51, 7.386], [6.852, 3.969, 9.307], [8.781, 3.19, 10.944], [4.44, 6.932, 9.98], [9.749, 0.4, 6.872], [2.838, 5.842, 6.528], [2.595, 2.774, 9.73], [7.712, 6.522, 11.062], [6.456, 7.491, 11.444], [6.639, 9.308, 8.121], [1.596, 1.596, 6.182], [8.078, 10.049, 13.692], [2.412, 4.269, 6.242], [4.926, 1.6, 12.121], [6.954, 1.496, 10.309], [9.667, 7.594, 5.878], [8.064, 9.692, 5.363], [3.271, 5.811, 9.65], [0.899, 9.18, 9.123], [7.376, 5.182, 8.373], [8.052, 6.16, 9.493], [8.685, 0.857, 14.481], [3.34, 1.276, 9.796], [4.64, 6.563, 22.826], [4.31, 8.313, 24.637], [3.162, 10.063, 24.211], [7.119, 4.813, 24.59], [8.522, 8.834, 17.419], [9.563, 8.316, 24.634], [7.162, 10.067, 22.631], [3.202, 1.392, 20.393], [0.498, 1.313, 23.104], [7.302, 9.308, 14.895], [5.755, 4.812, 23.112], [6.395, 8.312, 21.016], [3.165, 3.063, 24.208], [1.867, 4.819, 24.587], [1.985, 6.166, 10.568], [7.168, 6.557, 22.629], [3.334, 6.572, 18.561], [1.412, 3.095, 17.181], [4.638, 3.063, 22.818], [4.636, 10.066, 22.826], [9.889, 6.567, 22.821], [1.866, 1.313, 24.577], [9.562, 4.819, 24.637], [4.657, 8.236, 18.632], [3.42, 8.499, 20.343], [8.418, 6.564, 24.214], [5.753, 1.316, 23.116], [9.56, 1.309, 24.632], [8.416, 3.064, 24.219], [1.086, 10.278, 15.234], [1.912, 3.067, 22.624], [9.983, 4.907, 19.376], [2.258, 3.162, 20.461], [7.168, 3.064, 22.633], [3.334, 4.909, 20.643], [9.888, 3.067, 22.829], [0.693, 1.231, 21.022], [9.93, 1.206, 19.411], [9.882, 10.064, 22.816], [7.121, 8.313, 24.583], [10.155, 8.328, 18.992], [1.912, 10.06, 22.624], [1.917, 6.563, 22.624], [7.185, 2.991, 20.493], [7.173, 6.405, 20.527], [4.307, 1.318, 24.636], [4.663, 4.813, 18.768], [3.164, 6.562, 24.212], [0.778, 4.853, 20.958], [2.258, 10.207, 20.612], [2.265, 6.636, 20.455], [6.202, 3.204, 18.591], [8.428, 4.641, 20.614], [7.262, 1.063, 17.165], [0.503, 4.818, 23.11], [0.826, 6.497, 19.024], [1.869, 8.315, 24.581], [8.844, 6.802, 19.413], [0.778, 8.316, 20.874], [8.416, 10.063, 24.213], [7.119, 1.318, 24.592], [7.128, 10.206, 20.534], [0.624, 2.984, 19.164], [4.309, 4.809, 24.631], [0.502, 8.317, 23.106], [5.751, 8.315, 23.112], [7.906, 3.564, 16.345], [6.139, 9.724, 18.768], [5.947, 4.717, 20.9], [5.97, 1.319, 20.983], [8.596, 2.771, 18.74], [2.498, 1.432, 16.882], [8.453, 1.408, 20.788], [5.848, 6.578, 19.066], [0.142, 3.047, 15.495], [4.855, 2.82, 13.675], [9.093, 4.1, 13.598], [2.913, 5.377, 14.299], [8.977, 9.822, 19.704], [5.209, 1.913, 15.067], [2.928, 2.814, 13.429], [4.411, 9.439, 11.194], [5.69, 8.208, 16.761], [10.46, 1.121, 17.177], [9.22, 4.888, 15.41], [4.79, 4.751, 14.095], [6.947, 2.757, 12.728], [5.705, 6.384, 15.564], [0.029, 6.147, 15.311], [7.772, 6.008, 15.326], [7.055, 9.616, 16.871], [1.011, 10.229, 18.995], [0.688, 8.419, 17.253], [10.37, 4.739, 17.38], [1.711, 10.231, 17.064], [1.52, 6.448, 16.89], [10.411, 1.269, 15.024], [2.949, 3.671, 18.494]]}, "structure_after_r2SCAN": {"cell_angstrom": [10.5, 10.5, 30.0], "elements": "O Si Si O O Si Si O O Si O O O O O O Si Si O O O O O Si O O O O O Si O O Si Si Si O O O O O Si O Si O O Si O Si O O O O O O Si Si Si O Si O Si O O O O O Si Si Si O O O O O Hf O O O O O Hf O Hf O Hf O O O O Hf O O O O O Hf O Hf Hf O Hf O O Hf Hf O O O O Hf O O Hf O O Hf Hf O Hf Hf O Hf Hf O O O Hf O O O O Hf O Hf O O Hf Hf O O O O O O O O O Nb O Nb O O O O O O Nb O O Lu O O Nb O O O Nb Lu Nb O", "tags": "10001001011011011111001100001111101001110010110010011001110010110010011122221221212122121122222112222121121211221221121211111121211221122211111111111111111111111111111111", "positions_angstrom": [[0.564, 1.663, 13.176], [0.858, 0.258, 6.75], [0.683, 7.931, 6.402], [0.767, 7.976, 8.032], [2.404, 4.454, 15.806], [5.648, 7.048, 6.656], [1.409, 3.101, 6.815], [7.199, -0.001, 12.444], [6.904, 7.275, 5.604], [1.947, 1.924, 12.417], [5.258, 5.076, 16.796], [8.52, 2.298, 8.277], [3.374, 6.755, 15.293], [3.414, 9.326, 17.461], [2.857, 6.079, 8.121], [3.447, 6.676, 12.697], [1.961, 6.527, 12.083], [7.569, 2.608, 17.429], [9.098, 7.133, 11.589], [2.485, 0.441, 12.04], [10.346, 3.455, 6.556], [1.143, 9.414, 5.868], [1.514, 5.262, 13.041], [10.08, 8.393, 11.73], [4.306, 6.373, 6.0], [8.108, 4.556, 7.056], [7.948, 8.412, 7.689], [8.141, 2.042, 5.804], [9.439, 9.327, 12.891], [7.82, 2.717, 9.673], [7.426, 5.147, 11.909], [3.605, 4.119, 9.72], [5.315, 8.166, 10.561], [8.178, 8.204, 6.068], [6.56, 1.313, 11.817], [1.36, 10.481, 8.272], [1.685, 6.778, 5.874], [1.76, 2.784, 11.055], [6.299, 9.137, 9.648], [2.27, 9.181, 10.021], [8.206, 0.493, 6.358], [6.148, 6.028, 7.804], [8.224, 3.804, 12.3], [6.993, 0.261, 7.452], [1.0, 7.82, 12.226], [3.18, 10.353, 10.703], [1.627, 2.932, 8.402], [8.802, 3.104, 6.881], [10.222, 9.141, 10.258], [5.395, 8.51, 7.386], [6.852, 3.969, 9.307], [8.816, 3.168, 10.9], [4.481, 6.883, 9.958], [9.749, 0.4, 6.872], [2.838, 5.842, 6.528], [2.645, 2.75, 9.691], [7.738, 6.487, 11.062], [6.476, 7.446, 11.446], [6.639, 9.308, 8.121], [1.596, 1.596, 6.182], [8.173, 10.006, 13.639], [2.412, 4.269, 6.242], [5.004, 1.476, 12.138], [6.957, 1.487, 10.268], [9.667, 7.594, 5.878], [8.064, 9.692, 5.363], [3.316, 5.764, 9.622], [0.899, 9.18, 9.123], [7.376, 5.182, 8.373], [8.065, 6.151, 9.488], [8.749, 0.821, 14.431], [3.384, 1.246, 9.751], [4.828, 6.534, 22.693], [4.498, 8.284, 24.504], [3.35, 10.034, 24.078], [7.307, 4.784, 24.458], [8.66, 8.803, 17.295], [9.751, 8.287, 24.501], [7.35, 10.038, 22.499], [3.364, 1.358, 20.255], [0.686, 1.284, 22.972], [7.361, 9.243, 14.796], [5.943, 4.784, 22.98], [6.57, 8.281, 20.891], [3.353, 3.034, 24.076], [2.055, 4.79, 24.454], [2.016, 6.079, 10.53], [7.356, 6.528, 22.497], [3.478, 6.535, 18.417], [1.565, 3.076, 17.078], [4.826, 3.034, 22.685], [4.824, 10.037, 22.694], [10.077, 6.538, 22.688], [2.053, 1.284, 24.444], [9.75, 4.79, 24.505], [4.799, 8.184, 18.503], [3.574, 8.462, 20.216], [8.606, 6.535, 24.081], [5.941, 1.286, 22.983], [9.748, 1.28, 24.5], [8.604, 3.035, 24.086], [1.193, 10.282, 15.11], [2.1, 3.038, 22.492], [10.144, 4.892, 19.261], [2.426, 3.13, 20.336], [7.356, 3.035, 22.5], [3.502, 4.885, 20.515], [10.076, 3.038, 22.696], [0.87, 1.2, 20.891], [10.088, 1.181, 19.294], [10.07, 10.034, 22.683], [7.309, 8.284, 24.45], [10.309, 8.308, 18.863], [2.1, 10.032, 22.491], [2.105, 6.534, 22.492], [7.348, 2.959, 20.357], [7.334, 6.376, 20.398], [4.495, 1.289, 24.504], [4.828, 4.77, 18.627], [3.352, 6.533, 24.079], [0.95, 4.834, 20.83], [2.419, 10.175, 20.478], [2.428, 6.602, 20.323], [6.354, 3.174, 18.453], [8.593, 4.613, 20.475], [7.41, 1.006, 17.074], [0.691, 4.788, 22.977], [0.981, 6.477, 18.886], [2.057, 8.286, 24.448], [9.006, 6.786, 19.302], [0.943, 8.293, 20.742], [8.604, 10.034, 24.08], [7.306, 1.289, 24.459], [7.298, 10.175, 20.408], [0.779, 2.962, 19.051], [4.497, 4.78, 24.499], [0.69, 8.288, 22.973], [5.938, 8.286, 22.98], [8.075, 3.47, 16.205], [6.283, 9.666, 18.654], [6.122, 4.681, 20.776], [6.145, 1.288, 20.845], [8.739, 2.722, 18.618], [2.623, 1.41, 16.757], [8.629, 1.384, 20.678], [5.99, 6.539, 18.959], [0.299, 3.024, 15.382], [4.933, 2.703, 13.669], [9.197, 4.057, 13.518], [3.062, 5.306, 14.198], [9.136, 9.795, 19.578], [5.301, 1.822, 15.076], [3.002, 2.731, 13.417], [4.427, 9.387, 11.168], [5.818, 8.149, 16.66], [10.581, 1.093, 17.07], [9.378, 4.851, 15.325], [4.915, 4.655, 13.994], [7.022, 2.69, 12.698], [5.847, 6.368, 15.403], [0.163, 6.13, 15.205], [7.914, 5.944, 15.264], [7.178, 9.576, 16.774], [1.168, 10.199, 18.863], [0.825, 8.408, 17.114], [10.5, 4.708, 17.263], [1.857, 10.203, 16.93], [1.679, 6.444, 16.758], [10.487, 1.248, 14.954], [3.113, 3.628, 18.375]]}, "run_times": ["melt and quench of 2 cells with the learned potential PET-MAD, 64 runs (170 atoms): 2,197 to 5,024 s each on 4 vCPUs (AMD EPYC, Intel Xeon).", "r²SCAN relaxation, 128 runs (170 atoms): 110 to 1,292 s each on 16 vCPUs (AMD EPYC, Intel Xeon).", "HSE06 single point, 4 runs (170 atoms): 473 to 808 s each on 16 vCPUs (AMD EPYC, Intel Xeon)."]}